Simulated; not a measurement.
{"title": "HBr splitting its H–Br bond, from starts over La and O, on hydroxylated hexagonal La₂O₃(0001), with 10.0 OH per nm²", "sort": "an etchant's dissociation", "process": "chemical etching, by neutral molecules or atoms in a vacuum, with no ions, light or solvent", "equation": "the surface + HBr(g) → Br (on 2 La) + H (on 1 OH)", "notation": "A star marks an atom that is bound to the rest of the solid, a dot a dangling bond, and (g) one molecule or atom in the gas.", "surface": "hydroxylated hexagonal La₂O₃(0001), with 10.0 OH per nm².", "molecules": ["HBr, hydrogen bromide"], "series": [{"series": "A molecule parts over two of the surface's atoms (the proton's relay: none; the surface: hydroxylated hexagonal La₂O₃(0001), with 10.0 OH per nm²; the atoms to which its halves are drawn: La and O)", "what_changes": "the etchant", "here": "HBr"}, {"series": "A molecule parts over two of the surface's atoms (the etchant: HBr; the proton's relay: none; the atoms to which its halves are drawn: a cation and O)", "what_changes": "the surface and its site", "here": "hydroxylated hexagonal La₂O₃(0001), with 10.0 OH per nm²; La and O"}], "method": {"slab": "The slab was cut from the bulk crystal, with 2 layers of five planes, of which the lowest is held. Water was split on it, at places that were sought with the learned potential PET-MAD and ranked in r²SCAN+rVV10. Its top layer is an oxyhydroxide, with one OH in twelve buried. Its back is bare and relaxed. For this record DFT relaxed all but the 45 held atoms of the slab's 108 (La₃₆H₁₂O₆₀), in a periodic cell of 11.79 by 11.79 Å at 120° (1.20 nm²) that is 27.5 Å high. The cell's sides and the held atoms' places were set beforehand, with our DFT code, another plane-wave PAW code.", "dft": "Plane-wave PAW DFT in VASP 6.6.1, with a cutoff of 500 eV, the Γ point alone, Gaussian smearing of 0.01 eV and a dipole correction. Each gas is one molecule in a box, at the same cutoff. The PAW datasets are VASP's Br_GW, H_GW, La_GW and O_GW_new, whose projectors are applied in real space on slabs. Structures were converged on r²SCAN+rVV10's own forces, to 0.03 eV/Å unless a doubt says otherwise, by our optimiser, in which a learned potential only chooses the next point. Each energy is then a single point from a fresh start, with its total moment held at a whole number. Where a closed shell on a slab had orbitals that polarise easily, or a narrow gap, a start with opposed moments was tried too, and a triplet if that won, if the gap was narrow or, in r²SCAN+rVV10, if one atom had filled and empty levels close together. A molecule with a small gap was tried at other total moments. Other methods began from r²SCAN+rVV10's moments, and on a slab kept an open shell's total. The lowest state is given, and that search can miss a lower one. The values in HSE06-D3(BJ), rev-vdW-DF2 and RPBE are such single points on r²SCAN+rVV10's structures, and not those methods' own minima or saddles. RPBE has no dispersion term, so can put a state that dispersion binds, as it does a large adsorbed molecule, far too high. Short launches in RPBE start each run, seed its spins, and print the charges of r²SCAN+rVV10's orbitals, which they then hold still. Their energies and forces, of which VASP can warn, aren't used. HSE06's exact exchange is on VASP's coarser grid (PRECFOCK = Fast), which by an estimate puts about 1% of such cases off by 0.02 to 0.05 eV, or over 10% of a small value.", "search": "Paths were searched with the potential PET-MAD (PET-MAD-S 1.6, learned from r²SCAN without spin), with D3(BJ) added. From 8 choices of reacting atoms it relaxed 128 poses with the bonds half made, tried to climb from 18 of them to saddles, and drove the bonds from 16 other starts, and found 16 paths, repeats included. One of the lowest paths was then tried in DFT. A lower path, or another reaction altogether, may exist. Any barrier between the gas and the path's start wasn't searched for in DFT. Beside those counts, a second search from 33 new starts, with another learned potential, offered DFT no further path.", "zero_point_terms": "They are harmonic, from the vibrations of 8 atoms at and around the reacting bonds, with all the others held. DFT's are from central differences of 0.03 Å, which soften the turning of an X–H, so that a free H₂'s or HF's reads up to about 200i cm⁻¹. "}, "known_errors": ["This sort of step hasn't been checked against measurements. Where 17 saddles from the same search were set against experiments, mostly for small molecules on silicon and metals, r²SCAN+rVV10's energy from the gas was off by 0.38 eV on average (70% of their mean size), and too low in 16. These checks, and any counts of repeated searches, are from calculations in our DFT code, another code. The quickest 26 of 28 steps that were searched afresh in both codes had the same sort of outcome, though in one a search found only a part of the path. Their r²SCAN+rVV10 barriers and other energies differed by a mean 0.018 eV (under 2%), and by at most 0.05 eV but for two reaction energies (0.13 and 0.28 eV), whose searches probably found different products. The other 2 weren't compared.", "In a random 44 steps with a whole barrier, a harder search from another seed moved that by a mean 0.04 eV (3%), and lowered no highest saddle by over 0.05 eV, but in two it found only a barrier 0.3 or 0.5 eV (5 or 48%) higher. Of eight with a partial or stray path, it lowered one by 1.05 eV (75% of those barriers' mean). Of 11 with no barrier, it gave a saddle in one. ", "Energies are electronic ones, extrapolated to no smearing, with no zero-point, thermal or entropy terms and no spin–orbit coupling. They hold for this slab and coverage, and the slab's size wasn't varied for this case."], "doubts": ["The ending has many forms. This is the lowest that a search found in this cell, and an adsorbate may bring about a lower one."], "reacting_bonds": {"mechanism_searched": "The molecule's Br is drawn towards La, but may end elsewhere. Its H is drawn towards O, but may end elsewhere.", "site_and_mechanism": "over two bonded atoms", "bonds_to_break": ["Br109–H110"], "pairs_that_the_search_drew_together": ["La79–Br109", "O83–H110"]}, "outcome": "No barrier was found along this path. DFT followed it downhill to the reacted state. It starts 0.27 eV below the reactants apart, with the gas's nearest atom 2.4 Å from one of the surface's.", "values": [{"quantity": "barrier from the path's start to its end", "definition": "No saddle was found, in r²SCAN+rVV10. The other methods didn't test that.", "eV": {"r²SCAN+rVV10": 0.0}}, {"quantity": "reaction energy", "definition": "The energy of the path's end less that of the reactants apart. It's negative where the step releases energy. The product is the minimum in which this path ends, and may not be the lowest.", "eV": {"r²SCAN+rVV10": -1.8, "HSE06-D3(BJ)": -1.89, "rev-vdW-DF2": -1.61, "RPBE": -1.01}, "agreement": "The slab's 3 methods with dispersion agree on the sign, and span 0.28 eV, or 16% of r²SCAN+rVV10's value. RPBE, without dispersion, has the same sign as r²SCAN+rVV10.", "zero_point_term_to_add_eV": {"r²SCAN+rVV10": 0.15}}, {"quantity": "reaction energy to the lowest product found", "definition": "The energy of the same bond's splitting, to the lowest product of a separate search over sites and conformers, which a learned potential proposed and DFT relaxed. No path to that product was calculated. This case's series take this value. Its route or site: over two bonded atoms. In it La75 is bonded to O70, O89, O69, O82, O65, O87 and Br109; O82 is bonded to H110, La75, La81 and La76; Br109 is bonded to La75; H110 is bonded to O82. The lowest product also has La55–O82, O65–La77 and La75–O91 parted, which its energy includes.", "eV": {"HSE06-D3(BJ)": -2.5, "rev-vdW-DF2": -2.12, "RPBE": -1.55}}], "states": {"about": "All of these are r²SCAN+rVV10's, unless a key names another method. An atom's number is its place in the cell, and a bonded neighbour is any atom within about 1.3 times the sum of the covalent radii, which at a saddle can be a mere contact. Energies count from the surface before the step, with any arriving gas far away. Stiff vibrations are the harmonic ones above 1300 cm⁻¹, of the atoms around the reacting bonds alone. A slab's gap and edges are those of the whole thin slab at its k-points, surface states and underside included, so they aren't the material's own. Where a molecule has no bound empty level, its LUMO is a state of its box. The dipole is the whole cell's, and is positive where its positive end is on top. Bader's charges are from VASP's smooth valence density, in basins that critic2 found, and in tests lay up to 0.23 e from those of our DFT code (about 6% of Si's, and 10% of H's). ", "in_order": [{"state": "the surface before the step", "is": "a minimum", "stiff_vibrations_per_cm": [2987], "bonded_neighbours_Å": {"La79": "O83 2.33, O70 2.39, O64 2.41, O100 2.46, O87 2.52, O91 2.61", "O83": "La79 2.33, La73 2.34, La56 2.57, La77 2.69"}, "bader_charges_e": {"La79": 2.15, "O83": -1.38}, "gap_eV": {"r²SCAN+rVV10": 3.76, "HSE06-D3(BJ)": 4.35}, "band_edges_from_the_vacuum_eV": {"r²SCAN+rVV10": {"highest_filled": -4.61, "lowest_empty": -0.85}, "HSE06-D3(BJ)": {"highest_filled": -5.24, "lowest_empty": -0.89}}, "dipole_e_Å": 0.69}, {"state": "the arriving gas", "is": "a molecule of HBr", "lengths_Å": {"Br109–H110": 1.42}, "stiff_vibrations_per_cm": [2650], "bonded_neighbours_Å": {"Br109": "H110 1.42", "H110": "Br109 1.42"}, "bader_charges_e": {"Br109": -0.13, "H110": 0.13}, "homo_lumo_gap_eV": {"r²SCAN+rVV10": 6.77, "HSE06-D3(BJ)": 7.31}}, {"state": "the path's start", "is": "no minimum, but the point from which DFT's free relaxation began, as the potential's search placed it", "energy_eV": -0.27, "lengths_Å": {"Br109–H110": 1.43, "La79–Br109": 4.98, "O83–H110": 4.06}}, {"state": "the path's end", "is": "a minimum", "energy_eV": -1.8, "lengths_Å": {"Br109–H110": 2.31, "La79–Br109": 3.4, "O83–H110": 3.58}, "stiff_vibrations_per_cm": [3053, 3337], "bonded_neighbours_Å": {"La79": "O83 2.33, O70 2.34, O64 2.43, O87 2.53, O91 2.60, O100 2.72, Br109 3.40", "Br109": "La79 3.40, La73 3.53", "H110": "O100 0.98"}, "bader_charges_e": {"La79": 2.13, "O83": -1.38, "Br109": -0.77, "H110": 0.65, "sum over the atoms from the gas": -0.12}, "gap_eV": {"r²SCAN+rVV10": 4.21, "HSE06-D3(BJ)": 5.07}, "dipole_e_Å": 0.03, "other_bonds_since_the_reactants": "La73–Br109 and O100–H110 formed"}]}, "structures": {"about": "Positions in Å of the reacting groups and the atoms that hold them, with the vacuum along +z. The minima and saddles are r²SCAN+rVV10's. The slab is periodic in its plane, so two bonded atoms may be printed a cell apart.", "the path's start": "La56 5.89 5.78 12.74; O64 1.76 5.78 15.17; O70 2.51 3.17 14.35; La73 8.06 4.71 15.83; La77 5.91 7.82 15.76; La79 3.70 4.56 15.90; O83 5.85 5.19 15.23; O87 4.17 2.23 16.74; O91 1.84 3.51 17.40; O100 4.03 6.49 17.37; Br109 5.92 4.66 20.35; H110 5.28 5.32 19.25", "the path's end": "La56 5.90 5.78 12.72; O64 1.74 5.76 15.19; O70 2.63 3.24 14.37; La73 8.00 4.63 15.96; La77 5.96 7.90 15.65; La79 3.75 4.60 15.91; O83 5.87 5.21 15.17; O87 4.22 2.25 16.71; O91 1.87 3.56 17.38; O100 3.93 6.79 17.52; Br109 5.74 4.47 18.66; H110 4.41 6.32 18.24"}, "run_times": ["search for the step's paths with the learned potential PET-MAD and D3(BJ) (110 atoms): 2,169 s on 16 vCPUs (AMD EPYC).", "starts for a second search with the learned potential PET-MAD and D3(BJ) (110 atoms): 372 s on 8 vCPUs (Intel Xeon).", "searches for saddles and their ends with a learned potential, and not DFT (110 atoms): 16 s on one shared H100.", "r²SCAN+rVV10 relaxation in VASP, with the learned potential PET-MAD choosing the steps, 4 runs (108 to 110 atoms): 1,082 to 10,209 s each on 32 vCPUs (AMD EPYC).", "r²SCAN+rVV10 single point in VASP, after a rough start in RPBE, 5 runs (108 to 110 atoms): 618 to 1,007 s each on 32 vCPUs (AMD EPYC).", "r²SCAN+rVV10 relaxation of a molecule in VASP, with the learned potential PET-MAD choosing the steps (2 atoms): 61 s on 8 vCPUs (AMD EPYC).", "r²SCAN+rVV10 single point of a molecule in VASP, after a rough start in RPBE (2 atoms): 95 s on 8 vCPUs (AMD EPYC).", "r²SCAN+rVV10 search for saddles and their ends in VASP, with the learned potential PET-MAD choosing the steps (110 atoms): 2,407 s on 32 vCPUs (AMD EPYC).", "search for the lowest product with the learned potential PET-MAD and D3(BJ) (110 atoms): 283 s on 16 vCPUs (Intel Xeon).", "rev-vdW-DF2 single point in VASP, after a rough start in RPBE, 3 runs (108 to 110 atoms): 477 to 1,216 s each on 16 vCPUs (AMD EPYC, Intel Xeon).", "RPBE single point in VASP, after a rough start in RPBE, 3 runs (108 to 110 atoms): 757 to 1,053 s each on 16 vCPUs (AMD EPYC, Intel Xeon).", "HSE06-D3(BJ) single point in VASP, after a rough start in RPBE, 3 runs (108 to 110 atoms): 1,417 to 2,240 s each on 32 vCPUs (AMD EPYC, Intel Xeon).", "rev-vdW-DF2 single point of a molecule in VASP, after a rough start in RPBE (2 atoms): 32 s on 8 vCPUs (AMD EPYC).", "RPBE single point of a molecule in VASP, after a rough start in RPBE (2 atoms): 15 s on 8 vCPUs (AMD EPYC).", "HSE06-D3(BJ) single point of a molecule in VASP, after a rough start in RPBE (2 atoms): 23 s on 8 vCPUs (AMD EPYC).", "r²SCAN+rVV10 force constants by finite differences in VASP, 2 runs (108 to 110 atoms): 5,020 to 10,772 s each on 32 vCPUs (AMD EPYC).", "r²SCAN+rVV10 force constants by finite differences in VASP (2 atoms): 238 s on 8 vCPUs (AMD EPYC)."]}